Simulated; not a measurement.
{"material": "LaPt₅ on AlN(0001)", "family": "contacts to nitride semiconductors", "design": {"semiconductor": "AlN", "face": "(0001)", "contact": "LaPt5"}, "name": "LaPt₅ on AlN(0001)", "semiconductor": "AlN", "semiconductor_face": "(0001)", "contact": "LaPt5", "contact_structure": "relaxed from COD 1523073", "contact_space_group": "P6/mmm", "spin": "none, so any magnetic order is left out", "terminating_element": null, "segregated_element": null, "method": "Periodic cells of alternating semiconductor and contact, each with two interfaces and its own orientation of the contact, which takes the strain. The learned potential PET-MAD chose each cell's endings and arrangement. Our DFT code then relaxed all but the semiconductor's middle in r²SCAN (PAW, 480 eV). A barrier joins r²SCAN's Fermi level to the bulk's HSE06 band edges through the electrostatic potential in that middle, with spin–orbit coupling in the valence edge. It is the named face's, and the interface energy is the mean of that face's and the opposite one's. The interface energy is against the bulk semiconductor and the strained contact, whose strain energy is the learned potential's, at the chemical potentials given, which are in the middle of any range that is left free, and against the pure element for any added atoms. That with no reservoir has each cell at the potentials that favour it least, of those that the two crystals allow. A relaxation has settled once its forces are under 0.12 eV/Å and the next step promises under 0.03 eV, or once they are under 0.35 eV/Å and two steps have gained under 0.03 eV.", "check_against_measurements": {"summary": "This method failed its comparison with measurements on such contacts. Against published electron barriers of 13 contacts on GaN and AlN, it was 1.16 eV off (root mean square), though studies of n-type and p-type layers differ by more than that among themselves. Within one study, the difference between two contacts was 1.00 eV off, which is worse than the 0.42 eV of predicting none. AlGaN₂, BN, most compounds and interface energies are unchecked. That comparison came before the search was made to favour stoichiometric faces, and a rerun of most of its cases was still worse than predicting none. The calculated gaps of GaN and AlN are 3.15 and 5.61 eV, against a measured 3.43 (Liu et al., MRS Proceedings) and 6.02 (Physical Review B 82, 075208, 2010). So these values are this method's, and aren't known to be a real contact's.", "properties": {}}, "notes": ["on this polar face the barrier is rough, as the potential's slope in the semiconductor's middle is followed in a straight line to the face", "every interface is clean and at 0 K; the search lets the outer 3 to 4 Å of each crystal mix, which for a reactive metal can take up most or all of the contact, as that may be only 11 Å thick", "the search is short and can miss the lowest arrangement, and the barriers have no image lowering or band bending", "the k-mesh is shifted to leave out the zone's centre, so states at a band's very edge aren't sampled; a negative barrier means that the Fermi level lies in the band, and its size is rough", "VASP supplied the band edges' small steps from the k-mesh to the true extrema, and the spin–orbit shift", "in choosing the cells, any more or less N than a stoichiometric face has was priced at whichever end of the semiconductor's range of chemical potentials favours it least", "the search could add or remove outer atoms, so the element that meets the contact needn't be the one that usually ends this face"], "electron_barrier_eV": 2.96, "hole_barrier_eV": 2.65, "hse06_band_gap_eV": 5.61, "interface_energy_J_per_m2": 1.31, "interface_energy_with_no_reservoir_J_per_m2": 1.55, "values_are": "means over the cells", "cells_without_a_result": 0, "barrier_standard_error_eV": 0.19, "barrier_standard_error_is": "from the 0.27 eV by which such a contact's cells usually scatter", "chemical_potentials_against_the_elements_eV": {"Al": -1.63, "N": -1.63, "La": -2.51, "Pt": -0.5}, "cells": [{"contact_face": "(0001)", "contact_strains_percent": [-0.9, -0.9], "area_angstrom2": 25.1, "formula": "Al27La3N27Pt15", "electron_barrier_eV": 2.86, "hole_barrier_eV": 2.74, "interface_energy_J_per_m2": 1.31, "rough_electron_barrier_at_the_opposite_face_eV": 3.81, "k_mesh": [6, 6, 1], "largest_force_eV_per_angstrom": 0.019, "relaxation_settled": true, "thickest_mixed_layer_angstrom": 0.0, "contact_atoms": 18, "contact_atoms_over_3.6_angstrom_from_the_semiconductors": 11, "structure_from_the_learned_potential": {"lattice_angstrom": [[0.0, 5.38, 0.0], [-4.659, -2.69, 0.0], [1.55, -0.884, 36.046]], "species": ["Pt", "Pt", "Pt", "La", "Pt", "Pt", "N", "N", "N", "Al", "Al", "Al", "N", "N", "N", "Al", "Al", "Al", "N", "N", "N", "Al", "Al", "Al", "N", "N", "N", "Al", "Al", "Al", "N", "N", "N", "Al", "Al", "Al", "N", "N", "N", "Al", "Al", "Al", "N", "N", "N", "Al", "Al", "Al", "N", "N", "N", "Al", "Al", "Al", "N", "N", "N", "Al", "Al", "Al", "Pt", "Pt", "Pt", "Pt", "Pt", "La", "Pt", "Pt", "Pt", "La", "Pt", "Pt"], "cartesian_positions_angstrom": [[-0.774, 4.027, -14.542], [-0.77, 1.338, -14.542], [-3.1, 2.675, -14.54], [-3.105, -0.006, -12.608], [-1.553, 2.685, -12.284], [-4.66, 2.684, -12.272], [-3.106, -0.005, -10.207], [-1.552, 2.685, -10.209], [-4.658, 2.686, -10.204], [-4.645, -0.893, -9.664], [-1.566, -0.894, -9.665], [-3.104, 1.773, -9.664], [-0.007, 1.787, -7.757], [-1.546, 4.476, -7.757], [-3.106, 1.8, -7.757], [-3.106, -0.002, -7.188], [-1.553, 2.688, -7.168], [-0.0, -0.002, -7.169], [-3.106, -0.002, -5.276], [0.0, -0.002, -5.266], [-1.553, 2.688, -5.266], [0.001, 1.793, -4.685], [-1.554, 4.483, -4.684], [-3.106, 1.79, -4.684], [0.0, 1.793, -2.781], [-1.553, 4.483, -2.781], [-3.106, 1.793, -2.781], [-3.106, 0.0, -2.193], [0.0, 0.0, -2.193], [-1.553, 2.69, -2.193], [-3.106, 0.0, -0.294], [0.0, 0.0, -0.294], [-1.553, 2.69, -0.294], [0.0, 1.793, 0.294], [-1.553, 4.483, 0.294], [-3.106, 1.793, 0.294], [0.0, 1.793, 2.193], [-1.553, 4.483, 2.193], [-3.106, 1.793, 2.193], [-3.106, 0.0, 2.781], [0.0, 0.0, 2.781], [-1.553, 2.69, 2.781], [-3.106, -0.0, 4.685], [0.0, 0.001, 4.685], [-1.553, 2.691, 4.685], [-0.0, 1.794, 5.269], [-1.553, 4.484, 5.27], [-3.106, 1.793, 5.268], [-3.106, 1.794, 7.174], [-0.0, 1.795, 7.175], [-1.552, 4.485, 7.178], [-3.107, 0.002, 7.754], [-1.553, 2.69, 7.753], [-4.657, -2.687, 7.754], [-1.556, 2.688, 9.67], [-3.109, 0.004, 9.671], [-4.655, 2.693, 9.672], [-1.554, 4.485, 10.285], [-0.001, 1.796, 10.306], [-3.107, 1.794, 10.285], [-2.322, 3.151, 12.587], [-2.311, 0.446, 12.59], [-0.001, 4.478, 12.592], [-4.652, -0.894, 12.789], [-3.104, 1.797, 14.842], [-1.552, 4.482, 15.27], [-3.887, 3.152, 17.036], [-3.883, 0.44, 17.035], [-1.536, 1.796, 17.034], [-1.553, -0.889, 19.291], [-3.101, 1.799, 19.296], [-4.658, -0.888, 19.256]]}, "structure_relaxed_in_r2scan": {"lattice_angstrom": [[0.0, 5.38, 0.0], [-4.659, -2.69, 0.0], [1.561, -0.886, 36.046]], "species": ["Pt", "Pt", "Pt", "La", "Pt", "Pt", "N", "N", "N", "Al", "Al", "Al", "N", "N", "N", "Al", "Al", "Al", "N", "N", "N", "Al", "Al", "Al", "N", "N", "N", "Al", "Al", "Al", "N", "N", "N", "Al", "Al", "Al", "N", "N", "N", "Al", "Al", "Al", "N", "N", "N", "Al", "Al", "Al", "N", "N", "N", "Al", "Al", "Al", "N", "N", "N", "Al", "Al", "Al", "Pt", "Pt", "Pt", "Pt", "Pt", "La", "Pt", "Pt", "Pt", "La", "Pt", "Pt"], "cartesian_positions_angstrom": [[-0.776, 4.033, -14.555], [-0.774, 1.346, -14.529], [-3.103, 2.69, -14.529], [-3.105, -0.001, -12.592], [-1.539, 2.711, -12.284], [-4.672, 2.664, -12.285], [-3.105, -0.0, -10.218], [-1.552, 2.689, -10.208], [-4.657, 2.69, -10.214], [-4.65, -0.892, -9.662], [-1.561, -0.893, -9.662], [-3.104, 1.784, -9.662], [-0.004, 1.79, -7.754], [-1.548, 4.481, -7.754], [-3.106, 1.798, -7.754], [-3.106, -0.0, -7.18], [-1.553, 2.69, -7.168], [0.0, 0.0, -7.166], [-3.106, 0.0, -5.272], [-0.0, 0.0, -5.265], [-1.553, 2.69, -5.266], [0.001, 1.794, -4.684], [-1.554, 4.483, -4.684], [-3.106, 1.792, -4.684], [0.0, 1.793, -2.781], [-1.553, 4.483, -2.781], [-3.106, 1.793, -2.781], [-3.106, 0.0, -2.193], [0.0, 0.0, -2.193], [-1.553, 2.69, -2.193], [-3.106, 0.0, -0.294], [0.0, 0.0, -0.294], [-1.553, 2.69, -0.294], [0.0, 1.793, 0.294], [-1.553, 4.483, 0.294], [-3.106, 1.793, 0.294], [0.0, 1.793, 2.193], [-1.553, 4.483, 2.193], [-3.106, 1.793, 2.193], [-3.106, 0.0, 2.781], [0.0, 0.0, 2.781], [-1.553, 2.69, 2.781], [-3.106, -0.0, 4.685], [-0.001, 0.0, 4.685], [-1.553, 2.689, 4.685], [-0.0, 1.793, 5.27], [-1.553, 4.482, 5.267], [-3.106, 1.793, 5.267], [-3.107, 1.793, 7.17], [-0.0, 1.793, 7.177], [-1.553, 4.482, 7.171], [-3.103, 0.002, 7.756], [-1.557, 2.691, 7.756], [-4.659, -2.694, 7.756], [-1.558, 2.689, 9.663], [-3.105, 0.002, 9.662], [-4.657, 2.688, 9.663], [-1.554, 4.483, 10.307], [-0.001, 1.794, 10.258], [-3.107, 1.792, 10.291], [-2.319, 3.151, 12.613], [-2.31, 0.453, 12.609], [0.004, 4.486, 12.608], [-4.646, -0.89, 12.689], [-3.106, 1.789, 14.882], [-1.549, 4.485, 15.319], [-3.881, 3.163, 17.065], [-3.882, 0.442, 17.091], [-1.53, 1.808, 17.066], [-1.543, -0.882, 19.408], [-3.084, 1.828, 19.299], [-4.66, -0.902, 19.28]]}}, {"contact_face": "(10-10)", "contact_strains_percent": [6.1, -0.9], "area_angstrom2": 50.1, "formula": "Al54La7N54Pt29", "electron_barrier_eV": 3.05, "hole_barrier_eV": 2.56, "interface_energy_J_per_m2": 1.3, "rough_electron_barrier_at_the_opposite_face_eV": 3.23, "k_mesh": [6, 4, 1], "largest_force_eV_per_angstrom": 0.036, "relaxation_settled": true, "thickest_mixed_layer_angstrom": 0.0, "contact_atoms": 36, "contact_atoms_over_3.6_angstrom_from_the_semiconductors": 24, "structure_from_the_learned_potential": {"lattice_angstrom": [[0.0, 5.38, 0.0], [-9.318, 0.0, 0.0], [-0.758, -0.035, 36.76]], "species": ["Pt", "Pt", "Pt", "Pt", "Pt", "Pt", "Pt", "Pt", "La", "La", "Pt", "La", "N", "N", "N", "N", "N", "N", "Al", "Al", "Al", "Al", "Al", "Al", "N", "N", "N", "N", "N", "N", "Al", "Al", "Al", "Al", "Al", "Al", "N", "N", "N", "N", "N", "N", "Al", "Al", "Al", "Al", "Al", "Al", "N", "N", "N", "N", "N", "N", "Al", "Al", "Al", "Al", "Al", "Al", "N", "N", "N", "N", "N", "N", "Al", "Al", "Al", "Al", "Al", "Al", "N", "N", "N", "N", "N", "N", "Al", "Al", "Al", "Al", "Al", "Al", "N", "N", "N", "N", "N", "N", "Al", "Al", "Al", "Al", "Al", "Al", "N", "N", "N", "N", "N", "N", "Al", "Al", "Al", "Al", "Al", "Al", "N", "N", "N", "N", "N", "N", "Al", "Al", "Al", "Al", "Al", "Al", "Pt", "Pt", "Pt", "Pt", "Pt", "Pt", "Pt", "Pt", "Pt", "Pt", "La", "La", "Pt", "Pt", "Pt", "Pt", "Pt", "Pt", "Pt", "Pt", "La", "La", "Pt", "Pt"], "cartesian_positions_angstrom": [[-8.539, 0.6, -15.61], [-3.932, 0.6, -15.602], [-1.573, 1.986, -14.851], [-6.24, 4.627, -14.806], [-6.237, 1.945, -14.746], [-1.576, 4.664, -14.66], [-3.912, 3.347, -14.144], [-8.558, 3.35, -14.138], [-8.91, 0.713, -12.595], [-3.553, 0.707, -12.585], [-1.594, 3.01, -12.367], [-6.217, 3.475, -12.056], [-6.211, 5.303, -10.336], [-4.695, 2.658, -10.284], [-1.553, 2.718, -10.266], [-7.731, 2.661, -10.282], [-3.13, 0.038, -10.262], [-9.294, 0.039, -10.263], [-1.553, 4.536, -9.738], [-3.115, 1.827, -9.656], [-9.309, 1.827, -9.655], [-4.621, 4.467, -9.635], [-7.803, 4.47, -9.636], [-6.213, 1.692, -9.631], [-1.553, 4.489, -7.794], [-0.005, 1.806, -7.761], [-3.102, 1.806, -7.76], [-7.762, 4.475, -7.754], [-4.661, 4.474, -7.753], [-6.212, 1.763, -7.748], [-0.01, 0.003, -7.187], [-3.097, 0.003, -7.188], [-1.554, 2.71, -7.173], [-7.764, 2.68, -7.167], [-4.66, 2.679, -7.166], [-6.212, 5.361, -7.15], [-6.212, 5.373, -5.262], [-7.764, 2.686, -5.27], [-3.105, 5.379, -5.28], [-4.66, 2.686, -5.27], [-0.001, 0.0, -5.28], [-1.554, 2.694, -5.272], [-7.769, 4.48, -4.68], [-0.002, 1.792, -4.683], [-4.656, 4.48, -4.68], [-6.212, 1.79, -4.677], [-1.553, 4.486, -4.682], [-3.104, 1.792, -4.683], [-7.765, 4.483, -2.781], [0.0, 1.793, -2.781], [-4.659, 4.483, -2.781], [-6.212, 1.793, -2.781], [-1.553, 4.483, -2.781], [-3.106, 1.793, -2.781], [-6.212, 5.38, -2.193], [-7.765, 2.69, -2.193], [-3.106, 5.38, -2.193], [-4.659, 2.69, -2.193], [0.0, 0.0, -2.193], [-1.553, 2.69, -2.193], [-6.212, 5.38, -0.294], [-7.765, 2.69, -0.294], [-3.106, 5.38, -0.294], [-4.659, 2.69, -0.294], [0.0, 0.0, -0.294], [-1.553, 2.69, -0.294], [-7.765, 4.483, 0.294], [0.0, 1.793, 0.294], [-4.659, 4.483, 0.294], [-6.212, 1.793, 0.294], [-1.553, 4.483, 0.294], [-3.106, 1.793, 0.294], [-7.765, 4.483, 2.193], [0.0, 1.793, 2.193], [-4.659, 4.483, 2.193], [-6.212, 1.793, 2.193], [-1.553, 4.483, 2.193], [-3.106, 1.793, 2.193], [-6.212, 5.38, 2.781], [-7.765, 2.69, 2.781], [-3.106, 5.38, 2.781], [-4.659, 2.69, 2.781], [0.0, 0.0, 2.781], [-1.553, 2.69, 2.781], [-6.212, 5.381, 4.685], [-7.766, 2.69, 4.683], [-3.107, 5.381, 4.684], [-4.659, 2.689, 4.684], [0.0, 0.001, 4.685], [-1.554, 2.689, 4.683], [-7.765, 4.482, 5.268], [-0.001, 1.796, 5.269], [-4.659, 4.483, 5.266], [-6.212, 1.795, 5.268], [-1.554, 4.482, 5.265], [-3.106, 1.794, 5.27], [-1.554, 4.481, 7.169], [-4.659, 4.484, 7.172], [-6.212, 1.798, 7.177], [-9.318, 1.798, 7.178], [-7.764, 4.482, 7.176], [-3.106, 1.795, 7.181], [-0.004, 0.001, 7.741], [-3.104, 5.377, 7.747], [-6.21, 0.003, 7.746], [-4.66, 2.694, 7.758], [-7.764, 2.691, 7.758], [-1.554, 2.694, 7.761], [-0.004, 0.0, 9.648], [-6.213, 0.004, 9.658], [-3.1, 5.37, 9.662], [-1.555, 2.694, 9.687], [-4.663, 2.698, 9.684], [-7.762, 2.693, 9.688], [-7.771, 4.497, 10.258], [-3.114, 1.781, 10.277], [-4.654, 4.49, 10.295], [-9.318, 1.797, 10.295], [-1.551, 4.481, 10.302], [-6.209, 1.799, 10.305], [-5.342, 0.494, 12.431], [-0.708, 0.509, 12.435], [-3.018, 4.518, 12.675], [-7.68, 1.837, 12.687], [-5.343, 3.184, 12.767], [-0.663, 3.204, 12.787], [-7.675, 4.571, 12.769], [-3.011, 1.812, 12.792], [-6.986, 3.176, 15.001], [-2.343, 3.256, 15.01], [-0.041, 0.572, 15.199], [-4.696, 0.522, 15.204], [0.001, 3.252, 16.526], [-4.653, 3.218, 16.536], [-6.997, 1.892, 17.327], [-2.327, 1.885, 17.328], [-6.985, 4.578, 17.301], [-2.333, 4.572, 17.346], [-0.009, 0.55, 18.163], [-4.654, 0.555, 18.165], [0.024, 3.244, 19.596], [-4.674, 3.248, 19.597], [-6.992, 0.562, 19.612], [-2.335, 0.517, 19.669]]}, "structure_relaxed_in_r2scan": {"lattice_angstrom": [[0.0, 5.38, 0.0], [-9.318, 0.0, 0.0], [-0.721, 0.008, 36.744]], "species": ["Pt", "Pt", "Pt", "Pt", "Pt", "Pt", "Pt", "Pt", "La", "La", "Pt", "La", "N", "N", "N", "N", "N", "N", "Al", "Al", "Al", "Al", "Al", "Al", "N", "N", "N", "N", "N", "N", "Al", "Al", "Al", "Al", "Al", "Al", "N", "N", "N", "N", "N", "N", "Al", "Al", "Al", "Al", "Al", "Al", "N", "N", "N", "N", "N", "N", "Al", "Al", "Al", "Al", "Al", "Al", "N", "N", "N", "N", "N", "N", "Al", "Al", "Al", "Al", "Al", "Al", "N", "N", "N", "N", "N", "N", "Al", "Al", "Al", "Al", "Al", "Al", "N", "N", "N", "N", "N", "N", "Al", "Al", "Al", "Al", "Al", "Al", "N", "N", "N", "N", "N", "N", "Al", "Al", "Al", "Al", "Al", "Al", "N", "N", "N", "N", "N", "N", "Al", "Al", "Al", "Al", "Al", "Al", "Pt", "Pt", "Pt", "Pt", "Pt", "Pt", "Pt", "Pt", "Pt", "Pt", "La", "La", "Pt", "Pt", "Pt", "Pt", "Pt", "Pt", "Pt", "Pt", "La", "La", "Pt", "Pt"], "cartesian_positions_angstrom": [[-8.524, 0.541, -15.585], [-3.917, 0.542, -15.578], [-1.558, 1.954, -14.853], [-6.221, 4.568, -14.825], [-6.226, 1.89, -14.711], [-1.564, 4.627, -14.644], [-3.902, 3.313, -14.086], [-8.538, 3.32, -14.087], [-8.882, 0.699, -12.61], [-3.561, 0.698, -12.606], [-1.564, 2.966, -12.342], [-6.216, 3.464, -12.043], [-6.211, 5.31, -10.334], [-4.698, 2.656, -10.267], [-1.553, 2.723, -10.234], [-7.726, 2.657, -10.266], [-3.128, 0.047, -10.26], [-9.295, 0.047, -10.261], [-1.553, 4.542, -9.736], [-3.112, 1.83, -9.653], [-9.311, 1.83, -9.653], [-4.616, 4.472, -9.637], [-7.807, 4.474, -9.637], [-6.212, 1.693, -9.621], [-1.553, 4.496, -7.788], [-0.002, 1.808, -7.752], [-3.104, 1.808, -7.752], [-7.763, 4.478, -7.749], [-4.661, 4.477, -7.749], [-6.212, 1.766, -7.737], [-0.01, 0.007, -7.184], [-3.096, 0.007, -7.185], [-1.553, 2.712, -7.178], [-7.765, 2.683, -7.166], [-4.659, 2.682, -7.166], [-6.212, 5.362, -7.147], [-6.212, 5.374, -5.258], [-7.763, 2.689, -5.267], [-3.106, 5.382, -5.276], [-4.661, 2.689, -5.267], [-0.0, 0.002, -5.276], [-1.553, 2.697, -5.272], [-7.769, 4.482, -4.679], [-0.002, 1.795, -4.685], [-4.655, 4.482, -4.679], [-6.212, 1.792, -4.678], [-1.553, 4.487, -4.683], [-3.104, 1.794, -4.685], [-7.765, 4.483, -2.781], [0.0, 1.793, -2.781], [-4.659, 4.483, -2.781], [-6.212, 1.793, -2.781], [-1.553, 4.483, -2.781], [-3.106, 1.793, -2.781], [-6.212, 5.38, -2.193], [-7.765, 2.69, -2.193], [-3.106, 5.38, -2.193], [-4.659, 2.69, -2.193], [0.0, 0.0, -2.193], [-1.553, 2.69, -2.193], [-6.212, 5.38, -0.294], [-7.765, 2.69, -0.294], [-3.106, 5.38, -0.294], [-4.659, 2.69, -0.294], [0.0, 0.0, -0.294], [-1.553, 2.69, -0.294], [-7.765, 4.483, 0.294], [0.0, 1.793, 0.294], [-4.659, 4.483, 0.294], [-6.212, 1.793, 0.294], [-1.553, 4.483, 0.294], [-3.106, 1.793, 0.294], [-7.765, 4.483, 2.193], [0.0, 1.793, 2.193], [-4.659, 4.483, 2.193], [-6.212, 1.793, 2.193], [-1.553, 4.483, 2.193], [-3.106, 1.793, 2.193], [-6.212, 5.38, 2.781], [-7.765, 2.69, 2.781], [-3.106, 5.38, 2.781], [-4.659, 2.69, 2.781], [0.0, 0.0, 2.781], [-1.553, 2.69, 2.781], [-6.213, 5.38, 4.682], [-7.765, 2.691, 4.682], [-3.106, 5.379, 4.681], [-4.659, 2.689, 4.682], [0.001, -0.0, 4.683], [-1.554, 2.688, 4.681], [-7.764, 4.482, 5.274], [0.0, 1.794, 5.269], [-4.66, 4.483, 5.268], [-6.213, 1.794, 5.27], [-1.553, 4.481, 5.266], [-3.106, 1.792, 5.273], [-1.554, 4.479, 7.164], [-4.661, 4.482, 7.166], [-6.214, 1.795, 7.171], [-9.317, 1.796, 7.168], [-7.764, 4.483, 7.18], [-3.107, 1.789, 7.178], [-0.008, 0.004, 7.752], [-3.105, 5.368, 7.757], [-6.206, 0.005, 7.761], [-4.663, 2.693, 7.758], [-7.765, 2.686, 7.766], [-1.55, 2.69, 7.76], [-0.009, 0.006, 9.647], [-6.208, 0.009, 9.665], [-3.102, 5.359, 9.658], [-1.556, 2.683, 9.665], [-4.659, 2.694, 9.661], [-7.764, 2.695, 9.677], [-7.774, 4.501, 10.235], [-3.111, 1.774, 10.235], [-4.657, 4.48, 10.32], [-9.319, 1.798, 10.325], [-1.547, 4.468, 10.312], [-6.207, 1.81, 10.32], [-5.461, 0.488, 12.496], [-0.821, 0.507, 12.496], [-3.125, 4.524, 12.644], [-7.787, 1.83, 12.654], [-5.445, 3.174, 12.677], [-0.768, 3.205, 12.675], [-7.779, 4.531, 12.708], [-3.112, 1.845, 12.705], [-6.915, 3.199, 14.975], [-2.276, 3.249, 14.972], [0.074, 0.582, 15.226], [-4.569, 0.516, 15.228], [0.045, 3.271, 16.521], [-4.602, 3.204, 16.53], [-6.954, 1.903, 17.306], [-2.275, 1.88, 17.311], [-6.931, 4.591, 17.286], [-2.294, 4.564, 17.335], [0.038, 0.562, 18.186], [-4.608, 0.536, 18.192], [0.04, 3.242, 19.582], [-4.623, 3.235, 19.588], [-6.939, 0.592, 19.617], [-2.282, 0.511, 19.667]]}}], "notes_on_the_results": {"notes": ["the search could add or remove atoms at the chemical potentials given, as if from a reservoir, and the interface energy includes what that gained; had the two crystals been their only source, with pure elements left over, the same cells would give 1.55 J/m², or less if those elements reacted in turn"]}, "run_times": ["structure search with the learned potential PET-MAD, 2 runs (72 to 144 atoms): 507 to 751 s each on 16 vCPUs (AMD EPYC).", "r²SCAN relaxation in our DFT code, 2 runs (72 to 144 atoms): 102 to 311 s each on 16 vCPUs (AMD EPYC).", "r²SCAN single point in our DFT code (72 atoms): 184 s on 16 vCPUs (AMD EPYC).", "r²SCAN single point in our DFT code (144 atoms): 242 s on 16 vCPUs (AMD EPYC)."]}